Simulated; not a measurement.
{"formula": "La2Au4Zn3Sn", "space_group": "P-4m2", "property": "Mössbauer parameters", "of": {"nucleus": "197Au"}, "method": {"name": "r²SCAN", "program": "dft", "known_error": "Those of linear gold(I) were 11 to 38% too small, and those of square-planar gold(III) up to 1.9 mm/s off, most of all where the measured one is near zero."}, "notes": ["Spin–orbit coupling is left out, which can move the gradients at and beside Au and Sn. In our tests it moved some heavy elements' by next to nothing, and Bi's in Bi₂Se₃ by over half.", "The line was fitted to shifts from −1.47 to +2.45 mm/s, so one outside that range may be further off."], "structure": {"cell": {"a": 4.488, "c": 10.679}, "sites": [["La", "2g", 0, 0.5, 0.2419], ["Au", "1a", 0, 0, 0], ["Au", "1b", 0.5, 0.5, 0], ["Au", "2g", 0, 0.5, 0.6437], ["Zn", "1c", 0.5, 0.5, 0.5], ["Zn", "2g", 0, 0.5, 0.8784], ["Sn", "1d", 0, 0, 0.5]], "relaxed_in": "r²SCAN", "starting_structure": "a calculated one from the Alexandria database"}, "values": {"sites": {"Au1": {"isomer_shift_mm_per_s": null, "quadrupole_splitting_mm_per_s": 0.63, "Vzz_1e21_V_per_m2": 5.98, "asymmetry": 0, "Vzz_axis": "along c"}, "Au2": {"isomer_shift_mm_per_s": null, "quadrupole_splitting_mm_per_s": 0.73, "Vzz_1e21_V_per_m2": 6.93, "asymmetry": 0, "Vzz_axis": "along c"}, "Au3": {"isomer_shift_mm_per_s": null, "quadrupole_splitting_mm_per_s": 0.99, "Vzz_1e21_V_per_m2": 9.27, "asymmetry": 0.25, "Vzz_axis": "at right angles to c"}}}, "ground_state": {"method": "r²SCAN", "program": "dft", "energy_above_hull_meV_per_atom": 40, "magnetic_order": "none"}, "notes_on_the_results": {"notes": ["The parameters are for atoms at rest. Velocities are for the γ ray of 77.3 keV. The splitting has the sign of eQVzz, for the ground level's tabulated quadrupole moment Q of +547 mb (Stone, IAEA, INDC(NDS)-0833, 2021). A site's number counts its element's sites in the structure's order.", "At Au1 the isomer shift comes out as +4.20 mm/s.", "At Au2 the isomer shift comes out as +4.20 mm/s.", "At Au3 the isomer shift comes out as +4.39 mm/s.", "By Löwdin's projections in the DFT code, Au1's d orbitals hold 9.72 electrons, and dxy + dx²−y² − (dxz + dyz)/2 − dz² is +0.02, with z along the axis of Vzz; Au2's d orbitals hold 9.73 electrons, and dxy + dx²−y² − (dxz + dyz)/2 − dz² is +0.02, with z along the axis of Vzz; Au3's d orbitals hold 9.64 electrons, and dxy + dx²−y² − (dxz + dyz)/2 − dz² is −0.01, with z along the axis of Vzz. These counts move charge from anions to cations, so they compare only between sites with like neighbours, and to about 0.03 electron. A positive imbalance makes Vzz more positive, but uneven p orbitals, which aren't counted, often outweigh it.", "The isomer shift is against a source in Pt, from the density at the nucleus by a straight line that is fitted to the measured shifts of 12 sites. It misses those by nearly a fifth of their range, so the shift isn't given as a value."]}, "run_times": {"this_property": ["r²SCAN single point with electric field gradients (10 atoms, 1,960 k-points): 6.0 min on 4 vCPUs (Intel Xeon).", "r²SCAN single point with electric field gradients on a coarser k-mesh as a check (10 atoms, 864 k-points): 84 s on 4 vCPUs (Intel Xeon).", "r²SCAN single point (10 atoms, 384 k-points): 43 s on 4 vCPUs (AMD EPYC).", "Together these used 33 vCPU-minutes."]}}